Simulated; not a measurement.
{"material": "amorphous Sc₀.₇Zn₀.₃O₁.₃₅ on monolayer WS₂", "family": "amorphous insulators on monolayer channels", "design": {"channel": "WS2", "host": "Sc", "guest": "Zn", "share": 0.3, "nitrogen": 0}, "what": "one cell of amorphous Sc₀.₇Zn₀.₃O₁.₃₅", "formula": "Sc34Zn15O66", "method": "Quenched from the melt with the learned potential PET-MAD, which also gave the vibrations, and relaxed with its cell in r²SCAN (our DFT code). The gap with vibrations is from one snapshot, so its difference from the gap at rest is noisy. A gap is at Γ. It passes over one filled level for every 20 anions, and up to as many empty ones that are spread over fewer than ten atoms. Our DFT code is version 0.2.0, and VASP is version 6.6.1, in our patched build r10. PET-MAD gives forces in two ways, as the gradient of its energy and by a quicker direct prediction, which needn't agree with it. This cell was quenched with the gradient, and the glasses in the method's own check against measurements with the direct forces. The optical permittivity is from r²SCAN in VASP.", "check_against_measurements": {"summary": "This method failed its check, against 20 barriers for holes by photoemission on MoS₂ and WS₂ of one or more layers. A change of insulator was 1.31 eV off (root mean square), where 0.5 was allowed and predicting no change gives 1.28. The values were 1.0 eV off, and the worst, one each of TiO₂ and ZnO, 2.5 eV. Three changes of channel on silica were 0.95 eV off, against 0.57. Six conduction edges by internal photoemission were from 0.4 eV too low to 1.4 eV too high. These figures are from before hydrogen was tethered to the anions in the melt. The channel's gap, which the barrier for electrons subtracts, is unchecked, as are the density, the permittivity and the bonds.", "properties": {}}, "caveats": ["By our own rule, a cell is partly crystallised if its cations' strongest Bragg peak is over half a perfect crystal's. Glassy ones have 0.15 to 0.4 of it, and some lie between.", "The hybrid's gaps of these glasses can miss those of real films by about 2 eV either way. Silica's is 9.9 eV against a measured 8.9 (Afanas'ev and Stesmans, 2000)."], "quench_ps": 14.4, "partly_crystallised": false, "density_g_cm3": 4.272, "optical_permittivity_zz": 4.252, "gap_ev": {"r2scan": 3.683, "hse06": 4.784, "dielectric_dependent_pbe0": 5.383, "dielectric_dependent_pbe0_with_vibrations": 5.102}, "cations": {"Sc": {"anions_around": 5.824, "median_bond_angstrom": 2.107}, "Zn": {"anions_around": 4.133, "median_bond_angstrom": 1.986}}, "largest_force_left_ev_angstrom": 0.033, "structure_from_learned_potential": {"lattice_angstrom": [[11.182, 0.0, 0.0], [0.0, 11.182, 0.0], [0.0, 0.0, 11.182]], "sites_fractional": [["Zn", 0.1006, 0.5356, 0.1109], ["Sc", 0.6817, 0.9114, 0.4254], ["Sc", 0.6953, 0.9856, 0.7069], ["Sc", 0.1299, 0.9809, 0.2104], ["Sc", 0.3028, 0.1634, 0.7043], ["O", 0.4315, 0.2101, 0.3498], ["O", 0.9724, 0.6293, 0.0362], ["O", 0.257, 0.1279, 0.53], ["Sc", 0.0482, 0.2636, 0.0781], ["Zn", 0.6301, 0.4568, 0.1325], ["O", 0.9793, 0.3661, 0.2059], ["O", 0.7812, 0.5853, 0.1941], ["Sc", 0.0227, 0.4433, 0.3758], ["O", 0.0431, 0.9945, 0.537], ["O", 0.4717, 0.5933, 0.9576], ["O", 0.6464, 0.8095, 0.113], ["O", 0.0448, 0.0411, 0.8316], ["O", 0.0314, 0.8414, 0.2768], ["O", 0.2301, 0.5491, 0.7478], ["Sc", 0.8646, 0.1287, 0.2553], ["O", 0.5125, 0.57, 0.1994], ["Sc", 0.8881, 0.5023, 0.9189], ["Sc", 0.8746, 0.4398, 0.6313], ["Sc", 0.7281, 0.8429, 0.9536], ["Zn", 0.9462, 0.8861, 0.4279], ["O", 0.9367, 0.7682, 0.5884], ["Zn", 0.1824, 0.4107, 0.857], ["O", 0.5676, 0.9182, 0.8217], ["O", 0.6529, 0.0602, 0.5362], ["Sc", 0.1893, 0.398, 0.5948], ["O", 0.6839, 0.8327, 0.6028], ["Sc", 0.977, 0.9314, 0.6976], ["Sc", 0.4093, 0.5141, 0.6487], ["O", 0.2444, 0.6155, 0.0461], ["O", 0.2924, 0.5129, 0.5078], ["O", 0.0435, 0.5106, 0.56], ["O", 0.8507, 0.4766, 0.4247], ["Zn", 0.5504, 0.9539, 0.1463], ["O", 0.3317, 0.8114, 0.8775], ["Zn", 0.665, 0.4229, 0.454], ["O", 0.9204, 0.2057, 0.9546], ["Sc", 0.4226, 0.8605, 0.7216], ["O", 0.9886, 0.0809, 0.1353], ["Sc", 0.2634, 0.2538, 0.2999], ["Sc", 0.739, 0.2275, 0.9722], ["O", 0.8258, 0.0124, 0.384], ["O", 0.4116, 0.8399, 0.1501], ["O", 0.2941, 0.4268, 0.2425], ["O", 0.5732, 0.7553, 0.3897], ["Sc", 0.9101, 0.7183, 0.1888], ["Sc", 0.81, 0.7096, 0.7195], ["O", 0.1522, 0.3292, 0.431], ["O", 0.8898, 0.8466, 0.0419], ["O", 0.3188, 0.3764, 0.951], ["O", 0.7495, 0.0296, 0.9578], ["O", 0.49, 0.3316, 0.1062], ["Sc", 0.56, 0.2906, 0.701], ["Zn", 0.8537, 0.6486, 0.4666], ["O", 0.328, 0.6848, 0.3257], ["O", 0.1474, 0.2775, 0.7437], ["O", 0.909, 0.2298, 0.3891], ["O", 0.7332, 0.1884, 0.1524], ["O", 0.8515, 0.0831, 0.6838], ["O", 0.9603, 0.2739, 0.5974], ["O", 0.8294, 0.8761, 0.7929], ["Zn", 0.276, 0.7855, 0.0619], ["Zn", 0.3213, 0.6364, 0.8717], ["O", 0.5548, 0.4612, 0.7442], ["Sc", 0.8057, 0.1719, 0.5292], ["Sc", 0.3623, 0.2185, 0.0167], ["Sc", 0.9262, 0.0184, 0.977], ["O", 0.1696, 0.7646, 0.5334], ["O", 0.5001, 0.0996, 0.0762], ["O", 0.8657, 0.3668, 0.7937], ["Zn", 0.819, 0.4209, 0.2497], ["O", 0.1492, 0.9019, 0.0407], ["O", 0.2446, 0.9048, 0.3391], ["Sc", 0.1627, 0.7297, 0.3602], ["Sc", 0.2071, 0.9484, 0.8691], ["Sc", 0.0892, 0.664, 0.6622], ["Zn", 0.506, 0.7088, 0.0776], ["O", 0.4152, 0.9149, 0.5176], ["O", 0.5263, 0.5195, 0.49], ["O", 0.6584, 0.3632, 0.2916], ["Zn", 0.5195, 0.0644, 0.9009], ["O", 0.7452, 0.5894, 0.5992], ["O", 0.4737, 0.1279, 0.6614], ["O", 0.705, 0.3135, 0.5819], ["O", 0.2192, 0.2063, 0.1205], ["O", 0.3312, 0.0985, 0.8835], ["O", 0.7364, 0.6649, 0.8819], ["O", 0.7274, 0.4215, 0.9915], ["Sc", 0.3928, 0.5272, 0.359], ["Sc", 0.0713, 0.1694, 0.4743], ["Sc", 0.9723, 0.218, 0.7704], ["Sc", 0.4162, 0.8429, 0.3368], ["O", 0.8132, 0.7724, 0.3555], ["O", 0.2681, 0.9624, 0.7011], ["O", 0.0517, 0.599, 0.2815], ["O", 0.6122, 0.2046, 0.8472], ["O", 0.4569, 0.694, 0.6701], ["O", 0.55, 0.9915, 0.3218], ["O", 0.3662, 0.3362, 0.6612], ["Sc", 0.4687, 0.0872, 0.4855], ["Sc", 0.2276, 0.9435, 0.5246], ["O", 0.132, 0.1219, 0.3182], ["O", 0.0836, 0.8046, 0.795], ["Sc", 0.5627, 0.2163, 0.22], ["Zn", 0.6582, 0.6837, 0.2586], ["Sc", 0.5912, 0.6801, 0.5531], ["Sc", 0.3764, 0.482, 0.0838], ["Zn", 0.6194, 0.5336, 0.8814], ["Zn", 0.0194, 0.7649, 0.9467], ["O", 0.9397, 0.5874, 0.7611], ["O", 0.0547, 0.4153, 0.9756]]}, "structure_after_r2scan": {"lattice_angstrom": [[11.34, -0.07, -0.173], [-0.07, 11.002, 0.115], [-0.173, 0.115, 11.111]], "sites_fractional": [["Zn", 0.1029, 0.534, 0.1088], ["Sc", 0.6896, 0.9197, 0.4231], ["Sc", 0.6977, 0.9922, 0.7111], ["Sc", 0.1324, 0.9892, 0.2058], ["Sc", 0.3046, 0.1656, 0.699], ["O", 0.4337, 0.2075, 0.3486], ["O", 0.9725, 0.6266, 0.0362], ["O", 0.2597, 0.1337, 0.5134], ["Sc", 0.0521, 0.2572, 0.0756], ["Zn", 0.6223, 0.4532, 0.1331], ["O", 0.9683, 0.3474, 0.1984], ["O", 0.7787, 0.5858, 0.192], ["Sc", 0.0091, 0.4345, 0.3791], ["O", 0.0498, 0.9965, 0.5442], ["O", 0.4684, 0.5846, 0.9585], ["O", 0.6449, 0.8028, 0.1089], ["O", 0.0469, 0.044, 0.8331], ["O", 0.0341, 0.839, 0.2788], ["O", 0.2292, 0.5474, 0.7465], ["Sc", 0.8903, 0.1428, 0.2602], ["O", 0.5095, 0.566, 0.2036], ["Sc", 0.8841, 0.5027, 0.9195], ["Sc", 0.8719, 0.4462, 0.6327], ["Sc", 0.7263, 0.8364, 0.9529], ["Zn", 0.9523, 0.8928, 0.4243], ["O", 0.9356, 0.774, 0.587], ["Zn", 0.1795, 0.4062, 0.8556], ["O", 0.5697, 0.9166, 0.8206], ["O", 0.6535, 0.067, 0.5355], ["Sc", 0.1889, 0.4099, 0.5957], ["O", 0.6883, 0.8384, 0.603], ["Sc", 0.9756, 0.9351, 0.6984], ["Sc", 0.4118, 0.5181, 0.649], ["O", 0.2466, 0.6109, 0.0454], ["O", 0.2934, 0.5203, 0.5056], ["O", 0.0411, 0.5156, 0.5579], ["O", 0.8445, 0.4858, 0.4218], ["Zn", 0.5594, 0.9494, 0.142], ["O", 0.3319, 0.8111, 0.8758], ["Zn", 0.6658, 0.4334, 0.4494], ["O", 0.9176, 0.2052, 0.954], ["Sc", 0.4225, 0.8647, 0.7205], ["O", 0.9897, 0.076, 0.1261], ["Sc", 0.2608, 0.2416, 0.3185], ["Sc", 0.7397, 0.2205, 0.9786], ["O", 0.835, 0.0265, 0.3932], ["O", 0.4159, 0.8408, 0.147], ["O", 0.2949, 0.4132, 0.246], ["O", 0.5761, 0.7614, 0.3862], ["Sc", 0.9117, 0.7154, 0.1888], ["Sc", 0.8092, 0.7134, 0.7186], ["O", 0.1484, 0.3327, 0.435], ["O", 0.8886, 0.842, 0.0426], ["O", 0.3006, 0.3587, 0.9666], ["O", 0.7477, 0.0267, 0.9545], ["O", 0.4892, 0.3246, 0.1075], ["Sc", 0.5634, 0.2929, 0.6963], ["Zn", 0.85, 0.6568, 0.4657], ["O", 0.3264, 0.6871, 0.3208], ["O", 0.1492, 0.2744, 0.7357], ["O", 0.9072, 0.2537, 0.3955], ["O", 0.7421, 0.1828, 0.161], ["O", 0.8536, 0.0871, 0.684], ["O", 0.9562, 0.2809, 0.6012], ["O", 0.8321, 0.8788, 0.7972], ["Zn", 0.2784, 0.7835, 0.0636], ["Zn", 0.3181, 0.6349, 0.8735], ["O", 0.5557, 0.4618, 0.7461], ["Sc", 0.8037, 0.1816, 0.5277], ["Sc", 0.3603, 0.2024, 0.0309], ["Sc", 0.9221, 0.0143, 0.9706], ["O", 0.1676, 0.7652, 0.5306], ["O", 0.5123, 0.0978, 0.0708], ["O", 0.8634, 0.3694, 0.7948], ["Zn", 0.8145, 0.4157, 0.241], ["O", 0.1488, 0.8942, 0.0392], ["O", 0.2485, 0.9137, 0.334], ["Sc", 0.1625, 0.7239, 0.3588], ["Sc", 0.2078, 0.9481, 0.8659], ["Sc", 0.0837, 0.6687, 0.6624], ["Zn", 0.5013, 0.7039, 0.0784], ["O", 0.4148, 0.9139, 0.5166], ["O", 0.5246, 0.5211, 0.4913], ["O", 0.6587, 0.3584, 0.2932], ["Zn", 0.5184, 0.0669, 0.8934], ["O", 0.7429, 0.5943, 0.5963], ["O", 0.473, 0.125, 0.662], ["O", 0.7059, 0.3215, 0.5827], ["O", 0.2226, 0.1709, 0.1401], ["O", 0.3344, 0.0979, 0.8831], ["O", 0.7383, 0.66, 0.8797], ["O", 0.7259, 0.4177, 0.9974], ["Sc", 0.3917, 0.5259, 0.3584], ["Sc", 0.0663, 0.1743, 0.4872], ["Sc", 0.9712, 0.2207, 0.7727], ["Sc", 0.4158, 0.8459, 0.3327], ["O", 0.8121, 0.7811, 0.3488], ["O", 0.2678, 0.9674, 0.697], ["O", 0.0532, 0.5894, 0.2772], ["O", 0.6214, 0.2011, 0.8393], ["O", 0.4594, 0.6984, 0.6693], ["O", 0.5574, 0.9997, 0.3163], ["O", 0.367, 0.3379, 0.6607], ["Sc", 0.4734, 0.0864, 0.4858], ["Sc", 0.2274, 0.9451, 0.5189], ["O", 0.093, 0.1219, 0.3238], ["O", 0.0833, 0.8064, 0.7954], ["Sc", 0.5703, 0.205, 0.2253], ["Zn", 0.6615, 0.6848, 0.2604], ["Sc", 0.5902, 0.6868, 0.5526], ["Sc", 0.3733, 0.471, 0.0871], ["Zn", 0.6175, 0.5302, 0.8878], ["Zn", 0.0253, 0.7688, 0.9531], ["O", 0.9378, 0.5904, 0.7597], ["O", 0.0551, 0.4127, 0.9732]]}, "run_times": ["r²SCAN and HSE06 on the channel in our DFT code, 2 runs (3 to 12 atoms): 22 to 28 s each on 16 vCPUs (AMD EPYC, Intel Xeon).", "melt and quench of the film with PET-MAD, 16 runs (139 atoms): 829 to 2,137 s each on 4 vCPUs (AMD EPYC, Intel Xeon).", "relaxation of the sheet on the film with PET-MAD and D3, 16 runs (175 atoms): 298 to 746 s each on 4 vCPUs (AMD EPYC, Intel Xeon).", "r²SCAN+rVV10 relaxation of the stack in our DFT code, 16 runs (175 atoms): 51 to 235 s each on 16 vCPUs (AMD EPYC, Intel Xeon).", "melt, quench and vibrations of the glass with PET-MAD, on its energy's gradient, 6 runs (115 atoms): 3,358 to 3,788 s each on 4 vCPUs (AMD EPYC).", "r²SCAN relaxation of the glass in our DFT code, 6 runs (115 atoms): 140 to 652 s each on 16 vCPUs (AMD EPYC, Intel Xeon).", "levels of the glass in our DFT code, once with HSE06 and twice with dielectric-dependent PBE0, 6 runs (115 atoms): 380 to 1,205 s each on 16 vCPUs (AMD EPYC, Intel Xeon)."]}